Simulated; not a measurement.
{"subject": "Diffusion of one W adatom at an A step (with a square microfacet) of Ir(111)", "series": ["Adatoms at an A step (with a square microfacet) of Ir(111), in which the adatom changes", "W adatoms at an A step (with a square microfacet) of metals' close-packed faces, in which the substrate's metal changes"], "substrate": "The cell has Ir₈₀ and one adatom, in 10.84 × 11.18 Å at 90°, and is 24.3 Å high. It was cut from the fcc crystal (a = 3.834 Å in r²SCAN+rVV10), with close-packed rows along x, and its lowest 40 atoms are held. The slab is the vicinal (3 2 2) face, whose straight steps have no kinks and lie only four or five rows apart. The clean slab was relaxed in each semilocal method, also from one random shake, which found nothing lower by over 0.02 eV. No other reconstruction was tried, whatever the real face does.", "method": {"r²SCAN+rVV10": "Plane-wave PAW in the DFT code, with a cutoff of 570 eV (the middle of a smooth one), 3 × 3 k-points centred on Γ, Gaussian smearing of 0.15 eV extrapolated to zero, and a dipole correction. Spin is collinear, with a free moment. Each site and saddle is converged to 0.03 eV/Å on DFT's own forces, and each saddle's DFT curvature along its path is negative or nearly zero, unless a doubt says otherwise. Forces had an SCF tolerance of 1e-6 eV an atom, which is looser than the default. Each energy had the default, and the program's search for lower electronic states.", "PBEsol": "Converged in the same way at its own lattice constant (-0.1%), with a cutoff of 420 eV. Its points began at r²SCAN+rVV10's, and it had no search of its own for other sites or paths.", "RPBE": "Converged in the same way at its own lattice constant (+1.4%), with a cutoff of 420 eV. Its points began at r²SCAN+rVV10's, and it had no search of its own for other sites or paths.", "search": "The learned potential PET-MAD-S v1.6.0 and then PET-OMAD-S v1.0.0, corrected to this case's 39 r²SCAN+rVV10 points, proposed the structures. From 18 unlike places it found 6 sites and traced 5 paths between sites, and 3 exchanges with one surface atom, of which DFT followed the lowest if it came within about 0.6 eV of the hops. Every energy here is DFT's, but which sites a saddle joins, and the stability of each point in other directions, rest on that corrected potential.", "left_out": "The energies have no zero-point or thermal part, and no spin–orbit coupling. The cell is neutral, and the surface has no defects but those named."}, "known_errors": ["Against 5 measured barriers along steps, r²SCAN+rVV10's median error is 35% (0.27 eV), and against 10 measured Ehrlich–Schwoebel barriers it is 0.15 eV (120% of their mean size), with 0.68 eV the worst. PBEsol's are 39% and 136%, and RPBE's 30% and 98%. Always guessing the median measured value would err by 18% and 0.05 eV (44%), so both miss our marks. It was noticed afterwards that one measured descent probably counts from a trap at the step's brink. Counted so, r²SCAN+rVV10's median error falls to 0.10 eV (85%), which still misses. Real steps have kinks, at which descent can be easier. On flat faces, mostly of metals, r²SCAN+rVV10's barriers have a median error of 26% against 87 measurements, which misses our mark of 20%.", "Against 26 measured adsorption energies of metal atoms, nearly all on metals, r²SCAN+rVV10's median error is 26% (0.53 eV; always guessing the measured median gives 15%), and it binds too strongly in 21. That misses our mark of 10%.", "A harder search from other starts, begun on another potential, was made for 7 random cases of this sort (1 slower one had not ended, and may do worse). It changed none of 27 barriers by over 0.03 eV, and 1 more had a value in only one of the searches. Rearranged structures are only met by chance, and it met one over 0.1 eV below the usual search's lowest in none of those cases.", "In 4 random cases at steps, one more layer with a finer k-mesh and more vacuum changed barriers by a mean of 0.02 eV (4% of their mean size) and at most 0.05 eV, and adsorption energies by a mean of 0.01 eV (1% or less of their mean size) and at most 0.01 eV. It changed one case's Ehrlich–Schwoebel barriers by more, from +0.09 to -0.06 eV by a hop, and from -0.07 to -0.16 by exchange. Wider terraces weren't tried. "], "meanings": "An adsorption energy is from the clean slab and the free atom, and is negative where the atom binds. The terrace's hop runs along the step, between the first and second rows behind the edge's own. A barrier for descending counts from the lowest site at the brink, or from the terrace's if the brink has none. An Ehrlich–Schwoebel barrier is the descent's saddle less that of the terrace's hop. In an exchange the adatom takes the place of an atom of the edge, and pushes it out to the step's foot. Exchange on the terrace and along the foot isn't covered, though on some (100) faces it is the terrace's easier move.", "energies_eV": {"barrier for hopping on the terrace": {"r²SCAN+rVV10": 0.654, "PBEsol": 0.669, "RPBE": 0.634}, "barrier for hopping along the step's foot": {"r²SCAN+rVV10": 1.329, "PBEsol": 1.315, "RPBE": 1.251}, "barrier for descending by a hop": {"r²SCAN+rVV10": 1.135, "PBEsol": 1.272, "RPBE": 1.098}, "Ehrlich–Schwoebel barrier, by a hop": {"r²SCAN+rVV10": 0.356, "PBEsol": 0.425, "RPBE": 0.317}, "barrier for descending by exchange": {"r²SCAN+rVV10": 0.572, "PBEsol": 0.642, "RPBE": 0.562}, "Ehrlich–Schwoebel barrier, by exchange": {"r²SCAN+rVV10": -0.207, "PBEsol": -0.205, "RPBE": -0.219}, "energy at the step's foot, from the terrace": {"r²SCAN+rVV10": -1.712, "PBEsol": -1.692, "RPBE": -1.426}, "adsorption energy at the step's foot": {"r²SCAN+rVV10": -8.473, "PBEsol": -9.181, "RPBE": -7.657}}, "agreement_between_methods": ["The barrier for hopping along the step's foot spans 0.078 eV among these 3 methods, or 6% of their mean size.", "The adsorption energy at the step's foot spans 1.524 eV among these 3 methods, or 18% of their mean size.", "Of descent by a hop and descent by exchange, descent by exchange is lower in r²SCAN+rVV10, PBEsol and RPBE.", "They agree on the sign of each energy that more than one of them gives."], "rates_per_second": {"about": "At 25, 100, 250 and 400 °C, for crossing one copy of that saddle from the site that its barrier counts from, by transition-state theory with no tunnelling or recrossing. Every method takes r²SCAN+rVV10's prefactors, which treat the adatom alone, on a held slab, as a quantum harmonic oscillator. The prefactors haven't been checked against measurements, and an error of 0.1 eV in a barrier changes a rate 49-fold at 25 °C and 5.6-fold at 400 °C.", "hopping on the terrace": {"prefactor": "3.1e12, 3.1e12, 3.1e12, 3.1e12 (from vibrations of 3.6, 3.6 and 6.3 THz at the site, and 4.5 and 6.1 THz across the saddle)", "r²SCAN+rVV10": "2.7e1, 4.5e3, 1.5e6, 3.9e7", "PBEsol": "1.5e1, 2.8e3, 1.1e6, 3.0e7", "RPBE": "5.9e1, 8.4e3, 2.4e6, 5.5e7", "fastest_over_slowest": "3.9, 3, 2.2, 1.8"}, "hopping along the step's foot": {"prefactor": "3.7e12, 3.7e12, 3.7e12, 3.6e12 (from vibrations of 3.4, 3.7 and 5.5 THz at the site, and 3.3 and 5.8 THz across the saddle)", "r²SCAN+rVV10": "1.3e-10, 4.1e-6, 5.7e-1, 4.1e2", "PBEsol": "2.2e-10, 6.4e-6, 7.8e-1, 5.2e2", "RPBE": "2.6e-9, 4.7e-5, 3.2e0, 1.6e3", "fastest_over_slowest": "21, 11, 5.6, 3.8"}, "descending by a hop": {"prefactor": "3.2e12, 3.2e12, 3.2e12, 3.2e12 (from vibrations of 3.3, 3.7 and 6.2 THz at the site, and 4.1 and 5.9 THz across the saddle)", "r²SCAN+rVV10": "2.1e-7, 1.5e-3, 3.7e1, 1.0e4", "PBEsol": "1.0e-9, 2.1e-5, 1.8e0, 9.4e2", "RPBE": "8.8e-7, 4.7e-3, 8.3e1, 1.9e4", "fastest_over_slowest": "8.7e2, 2.2e2, 47, 20"}, "descending by exchange": {"prefactor": "3.1e12, 3.1e12, 3.1e12, 3.1e12 (assumed to be that for hopping on the terrace, so these rates may be tenfold off or more)", "r²SCAN+rVV10": "6.6e2, 5.8e4, 9.4e6, 1.6e8", "PBEsol": "4.3e1, 6.5e3, 2.0e6, 4.8e7", "RPBE": "9.7e2, 7.9e4, 1.2e7, 1.9e8", "fastest_over_slowest": "23, 12, 5.9, 4"}}, "sites_and_saddles_in_r²SCAN+rVV10": {"terrace site": {"nearest_neighbours_A": "3 Ir at 2.34", "distance_beyond_the_edge's_row_A": -2.99, "height_over_the_edge's_row_A": 1.77, "most_displaced_atom_of_the_slab": "Ir, by 0.19 Å", "adatom's_Bader_charge_e": 0.86, "adatom's_Hirshfeld_moment_muB": 0.0, "change_in_the_work_function_eV": -0.84, "atoms_around_the_adatom_A": "W 0.00 0.00 0.00; Ir 0.00 1.36 -1.90; Ir 1.48 -1.14 -1.41; Ir -1.48 -1.14 -1.41; Ir 0.00 -3.34 -1.13; Ir 2.74 1.22 -1.99; Ir -2.74 1.22 -1.99; Ir 0.00 -0.75 -3.81"}, "saddle on the terrace": {"energy_over_the_terrace_site_eV": 0.654, "nearest_neighbours_A": "1 Ir at 2.28, 1 Ir at 2.29, 1 Ir at 2.71", "distance_beyond_the_edge's_row_A": -3.41, "height_over_the_edge's_row_A": 1.74, "most_displaced_atom_of_the_slab": "Ir, by 0.28 Å", "adatom's_Bader_charge_e": 0.85, "adatom's_Hirshfeld_moment_muB": 0.0, "change_in_the_work_function_eV": -0.76, "adatom's_rough_share_of_the_motion_along_the_path": 0.83, "atoms_around_the_adatom_A": "W 0.00 0.00 0.00; Ir 0.76 -1.69 -1.33; Ir -0.83 1.01 -1.88; Ir 1.95 0.82 -1.70; Ir -2.06 -1.45 -1.31; Ir -0.73 -1.15 -3.70; Ir -0.75 -3.76 -1.03; Ir 3.39 -1.50 -1.42; Ir 0.62 3.17 -2.36; Ir -3.49 0.82 -1.89"}, "site at the brink": {"energy_over_the_terrace_site_eV": -0.125, "nearest_neighbours_A": "2 Ir at 2.34, 1 Ir at 2.37", "distance_beyond_the_edge's_row_A": -0.6, "height_over_the_edge's_row_A": 1.72, "most_displaced_atom_of_the_slab": "Ir, by 0.19 Å", "adatom's_Bader_charge_e": 0.8, "adatom's_Hirshfeld_moment_muB": 0.0, "change_in_the_work_function_eV": -0.84, "atoms_around_the_adatom_A": "W 0.00 0.00 0.00; Ir 1.47 -1.05 -1.48; Ir -1.47 -1.05 -1.48; Ir 0.00 1.42 -1.89; Ir -2.73 1.29 -1.97; Ir 2.73 1.29 -1.97; Ir 0.00 -0.75 -3.79"}, "saddle of the descent by a hop": {"energy_over_the_terrace_site_eV": 1.01, "nearest_neighbours_A": "2 Ir at 2.28", "distance_beyond_the_edge's_row_A": 0.66, "height_over_the_edge's_row_A": 1.77, "most_displaced_atom_of_the_slab": "Ir, by 0.16 Å", "adatom's_Bader_charge_e": 0.69, "adatom's_Hirshfeld_moment_muB": 1.13, "cell's_moment_muB": 0.89, "change_in_the_work_function_eV": -0.92, "adatom's_rough_share_of_the_motion_along_the_path": 0.96, "atoms_around_the_adatom_A": "W 0.00 0.00 0.00; Ir 1.45 0.24 -1.75; Ir -1.45 0.24 -1.75; Ir 0.00 2.50 -2.25; Ir 0.00 0.47 -4.09; Ir -1.36 -1.80 -3.51; Ir 1.36 -1.80 -3.51"}, "saddle of the descent by exchange": {"energy_over_the_terrace_site_eV": 0.448, "nearest_neighbours_A": "1 Ir at 2.30, 1 Ir at 2.41, 1 Ir at 2.46", "distance_beyond_the_edge's_row_A": -0.48, "height_over_the_edge's_row_A": 1.29, "most_displaced_atom_of_the_slab": "Ir, by 1.29 Å, with its neighbours 1 W at 2.30, 1 Ir at 2.44, 1 Ir at 2.47 Å", "adatom's_Bader_charge_e": 0.95, "adatom's_Hirshfeld_moment_muB": 0.0, "change_in_the_work_function_eV": -0.54, "adatom's_rough_share_of_the_motion_along_the_path": 0.28, "atoms_around_the_adatom_A": "W 0.00 0.00 0.00; Ir -1.19 -1.78 -0.84; Ir 0.81 1.61 -1.60; Ir 2.07 -0.72 -1.10; Ir -1.85 1.49 -1.49; Ir 0.83 -0.52 -3.40; Ir -3.37 -0.71 -1.11; Ir -1.87 -0.53 -3.34; Ir -0.48 -2.89 -2.93; Ir 3.54 1.48 -1.57"}, "site at the step's foot": {"energy_over_the_terrace_site_eV": -1.712, "nearest_neighbours_A": "2 Ir at 2.44, 2 Ir at 2.53, 1 Ir at 2.67", "distance_beyond_the_edge's_row_A": 2.21, "height_over_the_edge's_row_A": -0.06, "most_displaced_atom_of_the_slab": "Ir, by 0.16 Å", "adatom's_Bader_charge_e": 1.03, "adatom's_Hirshfeld_moment_muB": 0.0, "change_in_the_work_function_eV": -0.37, "atoms_around_the_adatom_A": "W 0.00 0.00 0.00; Ir -1.41 0.06 -1.99; Ir 1.41 0.06 -1.99; Ir -1.37 2.11 -0.33; Ir 1.37 2.11 -0.33; Ir 0.00 -2.18 -1.54; Ir 0.00 2.39 -2.61; Ir -2.73 -2.22 -1.68; Ir 2.74 -2.22 -1.68"}, "saddle along the step's foot": {"energy_over_the_terrace_site_eV": -0.383, "nearest_neighbours_A": "1 Ir at 2.30, 1 Ir at 2.44, 1 Ir at 2.65, 1 Ir at 2.75", "distance_beyond_the_edge's_row_A": 2.77, "height_over_the_edge's_row_A": -0.29, "most_displaced_atom_of_the_slab": "Ir, by 0.24 Å", "adatom's_Bader_charge_e": 0.97, "adatom's_Hirshfeld_moment_muB": 0.0, "change_in_the_work_function_eV": -0.34, "adatom's_rough_share_of_the_motion_along_the_path": 0.89, "atoms_around_the_adatom_A": "W 0.00 0.00 0.00; Ir -0.48 0.78 -2.12; Ir 1.01 -1.66 -1.47; Ir -0.42 2.60 -0.24; Ir -1.76 -1.57 -1.42; Ir 2.27 0.65 -1.82; Ir 2.27 2.74 -0.23; Ir -3.19 0.67 -1.95; Ir 0.92 2.97 -2.49; Ir -0.44 -1.29 -3.87; Ir -0.43 -3.96 -1.10; Ir -3.15 2.75 -0.26"}}, "clean_surface": {"work_function_eV": {"r²SCAN+rVV10": 5.49, "PBEsol": 5.48, "RPBE": 5.22}}, "free_atom": {"moment_muB": {"r²SCAN+rVV10": 6.0, "PBEsol": 6.0, "RPBE": 6.0}, "note": "Each is that method's lowest state, while the real atom has 4 unpaired electrons (by ASE's table)."}, "run_times": ["r²SCAN+rVV10 relaxation of a bulk metal in the DFT code (1 atoms): 12 s on 8 vCPUs (AMD EPYC).", "r²SCAN+rVV10 relaxation of a clean slab (80 atoms): 1,100 s on 16 vCPUs (AMD EPYC).", "search for sites and paths on the learned potential PET-MAD-S v1.6.0 (81 atoms): 557 s on 8 vCPUs (AMD EPYC).", "r²SCAN+rVV10 single points that steer the search in the DFT code, 6 runs (81 atoms): 660 to 1,183 s each on 16 vCPUs (AMD EPYC 9755, Intel Xeon, Intel Xeon 6975P-C).", "search for sites and paths on the learned potential PET-OMAD-S v1.0.0, corrected to the DFT points so far, 3 runs (81 atoms): 250 to 256 s each on 8 vCPUs (AMD EPYC).", "r²SCAN+rVV10 points that settle a minimum, and its search for lower states, in the DFT code, 3 runs (81 atoms): 2,134 to 3,207 s each on 16 vCPUs (AMD EPYC, Intel Xeon).", "convergence of a site or saddle in the DFT code, with no result as it ran out of memory, 4 runs: 1,519 to 2,648 s each on 16 vCPUs (AMD EPYC, Intel Xeon).", "r²SCAN+rVV10 points that settle a saddle, and its search for lower states, in the DFT code, 4 runs (81 atoms): 977 to 4,766 s each on 32 vCPUs (AMD EPYC, Intel Xeon).", "r²SCAN+rVV10 single point of a clean slab, with the search for lower states, in the DFT code (80 atoms): 826 s on 16 vCPUs (AMD EPYC).", "r²SCAN+rVV10 states of a free atom in the DFT code (1 atoms): 43 s on 8 vCPUs (AMD EPYC).", "r²SCAN+rVV10 single points for the adatom's vibrations in the DFT code, 6 runs (81 atoms): 377 to 1,434 s each on 16 vCPUs (AMD EPYC, Intel Xeon, Intel Xeon 6975P-C).", "PBEsol relaxation of a bulk metal in the DFT code (1 atoms): 8 s on 8 vCPUs (AMD EPYC).", "PBEsol relaxation of a clean slab, 2 runs (80 atoms): 39 to 290 s each on 16 vCPUs (AMD EPYC).", "PBEsol single point of a clean slab, with the search for lower states, in the DFT code (80 atoms): 305 s on 16 vCPUs (AMD EPYC).", "PBEsol states of a free atom in the DFT code (1 atoms): 13 s on 8 vCPUs (AMD EPYC).", "PBEsol points that settle a minimum, and its search for lower states, in the DFT code, 3 runs (81 atoms): 528 to 766 s each on 16 vCPUs (Intel Xeon).", "PBEsol points that settle a saddle, and its search for lower states, in the DFT code, 4 runs (81 atoms): 629 to 1,257 s each on 16 vCPUs (AMD EPYC, Intel Xeon).", "RPBE relaxation of a bulk metal in the DFT code (1 atoms): 9 s on 8 vCPUs (AMD EPYC).", "RPBE relaxation of a clean slab, 2 runs (80 atoms): 39 to 423 s each on 16 vCPUs (AMD EPYC).", "RPBE single point of a clean slab, with the search for lower states, in the DFT code (80 atoms): 300 s on 16 vCPUs (AMD EPYC).", "RPBE states of a free atom in the DFT code (1 atoms): 13 s on 8 vCPUs (AMD EPYC).", "RPBE points that settle a minimum, and its search for lower states, in the DFT code, 3 runs (81 atoms): 511 to 1,053 s each on 16 vCPUs (AMD EPYC, Intel Xeon).", "RPBE points that settle a saddle, and its search for lower states, in the DFT code, 4 runs (81 atoms): 498 to 1,989 s each on 16 vCPUs (AMD EPYC, Intel Xeon)."]}